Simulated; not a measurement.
{"formula": "LaNiC2", "space_group": "Amm2", "property": "electric field gradients and quadrupole couplings", "method": {"name": "r²SCAN", "program": "our DFT code", "known_error": "In our tests on 74 crystals, 83 quadrupole couplings of various elements lay typically 10% from the measured ones, and within 25% four times in five, though small ones can be far off."}, "notes": ["The gradients are for atoms at rest. Vzz is the tensor's principal value of largest size. A coupling is the size of eQVzz/h, for the isotope's tabulated quadrupole moment Q (Stone, IAEA, INDC(NDS)-0833, 2021).", "The gradient at Ni is less sure than the known error says. In our repeats of gradients over 0.3 × 10²¹ V/m² that passed our other checks, our DFT code's and VASP's sizes differed by over a quarter at 17 of 48 sites of Ni and 12 of 44 of Ir, against 4% of all others."], "caution": "Some of these results are doubtful; see the notes after them.", "structure": {"cell": {"a": 4.012, "b": 4.535, "c": 6.115}, "sites": [["La", "2a", 0, 0, 0], ["Ni", "2b", 0.5, 0, 0.3889], ["C", "4e", 0.5, 0.1495, 0.6986]], "relaxed_in": "r²SCAN", "starting_structure": "a calculated one from the Materials Project"}, "values": {"sites": {"La": {"Vzz_1e21_V_per_m2": -7.59, "asymmetry": 0.78, "Vzz_axis": "along a", "isotope": "139La", "quadrupole_coupling_size_MHz": 37.8, "highest_NQR_line_MHz": 7.57}, "Ni": {"Vzz_1e21_V_per_m2": 2.87, "asymmetry": 0.06, "isotope": "61Ni", "quadrupole_coupling_size_MHz": 11.2, "highest_NQR_line_MHz": 5.62}, "C": {"Vzz_1e21_V_per_m2": -3.35, "asymmetry": 0.25}}}, "ground_state": {"method": "r²SCAN", "program": "our DFT code", "energy_above_hull_meV_per_atom": 0, "magnetic_order": "none"}, "notes_on_the_results": {"notes": ["At Ni and C, a coarser mesh of k-points may change the gradient by up to a quarter, or by 0.04 × 10²¹ V/m² where it is small."]}, "run_times": {"this_property": ["Our DFT code, r²SCAN single point with electric field gradients, 2 runs (4 atoms): 22 s (7,128 k-points) and 65 s (17,500 k-points) on 16 vCPUs (Intel Xeon)."]}}